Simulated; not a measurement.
{"formula": "Rb4OF2", "space_group": "Pbam", "property": "spin–orbit splittings at the band edges", "method": {"name": "r²SCAN with spin–orbit coupling", "program": "dft", "known_error": "In our tests on 11 semiconductors with no atom heavier than tellurium, r²SCAN's split-off energies were typically 5% under the measured ones (in Carrier and Wei, arXiv:cond-mat/0403409), while its gaps are usually too narrow, and its spin splittings have had only one test against measurement (Sakano et al., arXiv:1205.3005)."}, "notes": ["The bands, and so the gap, were made self-consistent with spin–orbit coupling, with no atom moved.", "The crystal has an inversion, which with time reversal keeps every level twofold, so no band's spins are split.", "Coordinates of k are in the reciprocal axes of the conventional cell.", "The remaining notes are on the crystal's structure and ground state.", "The gap in r²SCAN+rVV10 is typically 20 to 30% too narrow, by our tests."], "values": {"r²SCAN_gap_without_the_coupling_eV": 2.1, "r²SCAN_gap_with_the_coupling_eV": 2.1, "valence_top_at": "zone-boundary point k = (0, 0, 0.5)", "conduction_bottom_at": "Γ", "valence_spin_splitting_meV": 0, "valence_spin_splitting_coefficient_α_eV_Å": 0, "conduction_spin_splitting_meV": 0, "conduction_spin_splitting_coefficient_α_eV_Å": 0}, "structure": {"cell": {"a": 6.962, "b": 11.497, "c": 4.138}, "sites": [["Rb", "4g", 0.1416, 0.2137, 0], ["Rb", "4h", 0.2453, 0.9598, 0.5], ["O", "2a", 0, 0, 0], ["F", "4h", 0.0838, 0.6875, 0.5]], "relaxed_in": "r²SCAN+rVV10", "starting_structure": "a calculated one from the Alexandria database"}, "ground_state": {"method": "r²SCAN+rVV10", "program": "dft", "energy_above_hull_meV_per_atom": 15, "magnetic_order": "none"}, "notes_on_the_results": {"notes": ["Without the coupling, neither edge is a threefold level that lies clear of the other bands, so no split-off energy is given."]}, "run_times": {"this_property": ["r²SCAN single point, 2 runs (14 atoms): 9 s (30 k-points) and 19 s (112 k-points) on 4 vCPUs (Intel Xeon).", "r²SCAN single point with band energies (14 atoms, 30 k-points, bands at 67 k-points): 11 s on 16 vCPUs (Intel Xeon).", "r²SCAN single point with band energies (14 atoms, 30 k-points, bands at 21 k-points): 15 s on 4 vCPUs (Intel Xeon).", "r²SCAN+SOC single point with band energies (14 atoms, 30 k-points, with a search for the band edges over many further k-points): 18 s on 16 vCPUs (Intel Xeon).", "Together these used 11 vCPU-minutes."]}}